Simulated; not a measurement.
{"formula": "SrPd2Ge2", "space_group": "I4/mmm", "property": "surface energy and work function", "of": {"face": "(0 0 1)", "terminations": ["Sr, with Ge at 1.33 Å beneath it as cut", "Ge, with 2 Pd at 1.23 Å beneath it as cut"]}, "method": {"name": "r²SCAN on a slab", "program": "dft", "known_error": "In our r²SCAN tests, work functions were 0.2 eV too low on average and up to 0.7 (37 faces of 16 crystals), and five elements' mean surface energies within 21% of measurement; compounds' are untested."}, "notes": ["The surface stress is rough: in our test on one face of a metal, it went from 0.8 to 1.9 N/m with the mesh and the thickness.", "The cut breaks 20.6 Sr–Ge (3.39 Å), 20.6 Sr–Pd (3.38 Å) and 5.1 Ge–Ge (2.66 Å) bonds per nm², for the two new faces together.", "The slab's two sides differ, so its energy and stress are their means, and any pair of numbers is in the order of the terminations.", "The slab is bare and stoichiometric. A learned potential (PET-OMat) chose its cut and starting positions, from which r²SCAN relaxed it, with its middle held. A reconstruction may have been missed, and no other thickness was tried."], "values": {"mean_surface_energy_J_per_m2": 1.0, "work_function_eV": [2.38, 4.55], "mean_tensile_surface_stress_averaged_over_directions_N_per_m": 0.3, "outer_atoms_move_out_from_slab_middle_A": [{"Sr": -0.2}, {"Ge": -0.18}]}, "structure": {"cell": {"a": 4.41, "c": 10.233}, "sites": [["Sr", "2a", 0, 0, 0], ["Pd", "4d", 0, 0.5, 0.25], ["Ge", "4e", 0, 0, 0.3702]], "relaxed_in": "r²SCAN", "starting_structure": "a calculated one from the Materials Project", "slab": {"atoms": 15, "thickness_A": 15.3, "surface_cell": {"a": 4.41, "b": 4.41, "gamma": 90.0}}}, "ground_state": {"method": "r²SCAN", "program": "dft", "energy_above_hull_meV_per_atom": 0, "magnetic_order": "none"}, "notes_on_the_results": {"notes": ["Another cut of this face gives 1.0 J/m²."]}, "run_times": {"this_property": ["The learned potential PET-OMat, first guess at the structure, which DFT may not use (5 atoms): 17 s on 4 vCPUs (Intel Xeon).", "The learned potential PET-OMat, screening and relaxations of candidate slabs, 3 runs (at most 112 atoms): from 36 s (1 face) to 3.0 min (12 faces) on 16 vCPUs (AMD EPYC), summing to 4.3 min.", "r²SCAN relaxation in a fixed cell, 5 runs (cell with vacuum): from 20 s (15 atoms, 81 k-points, 4 steps) to 87 s (40 atoms, 35 k-points, 4 steps) on 16 vCPUs (AMD EPYC), summing to 5.0 min.", "r²SCAN single point, 6 runs: from 23 s (10 atoms, 1,053 k-points) to 2.0 min (40 atoms, 70 k-points, cell with vacuum) on 16 vCPUs (AMD EPYC), summing to 6.2 min.", "r²SCAN single point, 4 runs: from 23 s (5 atoms, 13×13×13 k-mesh) to 96 s (5 atoms, 2,275 k-points) on 4 vCPUs (AMD EPYC), summing to 4.1 min.", "Together these used 4.4 vCPU-hours.", "These runs were for 5 cuts of its faces together."]}}